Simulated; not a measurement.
{"formula": "Ba2PdGa", "space_group": "R3m", "property": "plasma frequency and Fermi velocity", "method": {"name": "r²SCAN+rVV10", "program": "The DFT code and BoltzTraP2 26.3.1", "known_error": "In our tests on 28 metals, its plasma frequencies missed the measured ones by 13% in the median and were mostly too high, most of all in the magnets Fe and FeSn, at 1.7 and 2.6 times the measured."}, "notes": ["BoltzTraP2 interpolated the bands from 1008 irreducible k-points. The sums over the Fermi surface are at 300 K, without spin–orbit coupling. The plasma frequency is Drude's, unscreened. All electrons are taken to have one mean free path λ, which isn't calculated. Correlations that make electrons heavier are left out.", "These are the figures of the magnetic order that is given, and can change much with that order."], "caution": "The crystal's structure or ground state is in some doubt; see the notes after the results.", "values": {"plasma_frequency_eV": 2.69, "rms_fermi_velocity_1e5_m_per_s": 3.76, "resistivity_times_mean_free_path_1e-16_ohm_m2": 30.7, "lowest_plasma_frequency_eV": 1.95, "highest_plasma_frequency_eV": 3.0, "resistivity_times_mean_free_path_along_best_axis_1e-16_ohm_m2": 25.5, "resistivity_times_mean_free_path_along_worst_axis_1e-16_ohm_m2": 52.0, "spin_polarisation_of_current_percent": -32}, "structure": {"cell": {"a": 4.511, "c": 25.917}, "sites": [["Ba", "3a", 0, 0, 0], ["Ba", "3a", 0, 0, 0.1651], ["Pd", "3a", 0, 0, 0.4159], ["Ga", "3a", 0, 0, 0.7492]], "relaxed_in": "r²SCAN+rVV10", "starting_structure": "a calculated one from the Alexandria database"}, "ground_state": {"method": "r²SCAN+rVV10", "program": "dft", "energy_above_hull_meV_per_atom": 6, "magnetic_order": "ferromagnetic", "kind_of_order_is_decided_in_this_method": false}, "notes_on_the_results": {"notes": ["The plasma frequency is 3.00 eV in the ab plane and 1.95 along c, with a root mean square of 2.69.", "The resistivity times λ is 25.5 × 10⁻¹⁶ Ω m² in the ab plane and 52.0 along c, with a harmonic mean of 30.7.", "The mean plasma frequency is 1.57 eV for the majority spin and 2.18 eV for the minority spin, which add in squares. In these sums the two spins have 0.19 and 0.56 states per eV and atom, with root-mean-square velocities of 4.39 and 3.52 × 10⁵ m/s. With one relaxation time, the current's spin polarisation is 32%, in favour of the minority spin.", "The remaining notes are on the crystal's structure and ground state.", "The magnetic order is undecided, since no order with opposed spins was tried. DFT often gives a metal weak moments that the real one lacks, so this one's may not be real."]}, "run_times": {"this_property": ["r²SCAN+rVV10 single point with band energies, 7 runs (4 atoms, 1,350 k-points, spin-polarised): from 33 s (bands at 144 k-points) to 66 s (bands at 1,008 k-points) on 16 vCPUs (AMD EPYC), summing to 5.4 min.", "BoltzTraP2, band interpolation and Boltzmann transport, 4 runs (4 atoms, 6 bands): from 5 s (58 irreducible k-points) to 9 s (1,008 irreducible k-points) on 4 vCPUs (Intel Xeon), summing to 25 s.", "Together these used 88 vCPU-minutes."]}}